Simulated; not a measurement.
{"formula": "SrZn2In2", "space_group": "I4/mmm", "property": "plasma frequency and Fermi velocity", "method": {"name": "r²SCAN", "program": "The DFT code and BoltzTraP2 26.3.1", "known_error": "In our tests on 28 metals, its plasma frequencies missed the measured ones by 13% in the median and were mostly too high, most of all in the magnets Fe and FeSn, at 1.7 and 2.6 times the measured."}, "notes": ["BoltzTraP2 interpolated the bands from 399 irreducible k-points. The sums over the Fermi surface are at 300 K, without spin–orbit coupling. The plasma frequency is Drude's, unscreened. All electrons are taken to have one mean free path λ, which isn't calculated. Correlations that make electrons heavier are left out."], "values": {"plasma_frequency_eV": 6.13, "rms_fermi_velocity_1e5_m_per_s": 9.64, "resistivity_times_mean_free_path_1e-16_ohm_m2": 12.9, "lowest_plasma_frequency_eV": 5.64, "highest_plasma_frequency_eV": 6.36, "resistivity_times_mean_free_path_along_best_axis_1e-16_ohm_m2": 12.1, "resistivity_times_mean_free_path_along_worst_axis_1e-16_ohm_m2": 15.2}, "structure": {"cell": {"a": 4.503, "c": 11.62}, "sites": [["Sr", "2a", 0, 0, 0], ["Zn", "4e", 0, 0, 0.3942], ["In", "4d", 0, 0.5, 0.25]], "relaxed_in": "r²SCAN", "starting_structure": "a calculated one from the Open Quantum Materials Database"}, "ground_state": {"method": "r²SCAN", "program": "dft", "energy_above_hull_meV_per_atom": 24, "magnetic_order": "none"}, "notes_on_the_results": {"notes": ["The plasma frequency is 6.36 eV in the ab plane and 5.64 along c, with a root mean square of 6.13. On their own k-mesh, these sums have 0.36 states per eV and atom at the Fermi level.", "The resistivity times λ is 12.1 × 10⁻¹⁶ Ω m² in the ab plane and 15.2 along c, with a harmonic mean of 12.9."]}, "run_times": {"this_property": ["r²SCAN single point with band energies, 4 runs (5 atoms, 400 k-points): from 9 s (bands at 66 k-points) to 28 s (bands at 320 k-points) on 4 vCPUs (AMD EPYC), summing to 77 s.", "r²SCAN single point with band energies (5 atoms, 400 k-points, bands at 399 k-points): 7 s on 16 vCPUs (AMD EPYC).", "BoltzTraP2, band interpolation and Boltzmann transport, 3 runs (5 atoms, 3 bands): from 8 s (66 irreducible k-points) to 11 s (399 irreducible k-points) on 4 vCPUs (AMD EPYC), summing to 29 s.", "Together these used 8.9 vCPU-minutes."]}}